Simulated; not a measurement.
{"formula": "Zn3BeSe4", "space_group": "P-43m", "property": "point defect", "of": {"defect": "interstitial Se"}, "method": {"name": "HSE06 supercell at one k-point, with the atoms held where r²SCAN left them after a search in PBEsol, and corrected for its size", "program": "VASP 6.6.1, with our DFT code for the band gap and the permittivities, and pydefect 0.10.1 for the correction"}, "notes": ["VASP then ran HSE06 on six of the defect's structures and on the perfect cell, with the atoms held. Those are the states that were stable in r²SCAN or might become so, and the hybrid hasn't tested any other charge. The valence-band top is the perfect cell's highest level, moved by r²SCAN's step from its k-point to the true top, and the gap of 3.0 eV is HSE06's by our DFT code.", "Each charge's spin was chosen at a k-point that splits degenerate levels, and in PBEsol unless another came close there, so a higher one may be the true one. Only its likeliest places were calculated, so a lower one may have been missed. Only the nearest neighbours are listed, so longer bonds may be left out.", "The remaining notes are on the crystal's structure and ground state.", "The gap in r²SCAN is typically 20 to 30% too narrow, by our tests."], "caution": "Some of these results are doubtful; see the notes after them.", "values": {"host_band_gap_eV": 2.99, "stable_charges": [2, 1, 0, -2], "transition_levels": [{"charges": "+2/+1", "above_valence_band_eV": 0.28, "below_conduction_band_eV": 2.71}, {"charges": "+1/0", "above_valence_band_eV": 0.43, "below_conduction_band_eV": 2.56}, {"charges": "0/-2", "above_valence_band_eV": 2.5, "below_conduction_band_eV": 0.49}]}, "structure": {"cell": {"a": 5.54}, "sites": [["Zn", "3c", 0, 0.5, 0.5], ["Be", "1a", 0, 0, 0], ["Se", "4e", 0.2367, 0.2367, 0.2367]], "relaxed_in": "r²SCAN", "starting_structure": "a calculated one, made by putting other elements into a structure from the Materials Project or the Crystallography Open Database and relaxing it with the learned potential PET-OMat"}, "ground_state": {"method": "r²SCAN", "program": "our DFT code", "energy_above_hull_meV_per_atom": 17, "magnetic_order": "none"}, "notes_on_the_results": {"notes": ["Charges from +2 to −2 were calculated, in a supercell of 48 atoms whose images lie 9.6 Å apart. There, at one mean-value k-point, away from Γ, VASP relaxed 18 defect structures with PBEsol, and then, with r²SCAN, the best at each charge that the defect held. A relaxation stops, often at its first step in the second functional, once it is predicted to gain under 4 meV more in the first or 8 meV in the second, and that gain is counted. One that runs out of steps may have up to 50 meV left. The size correction (after Kumagai and Oba) uses a static permittivity of 9.0.", "As the Fermi level rises through the gap, the defect's charge goes from +2 to +1, then 0, then −2. (+2/+1) lies 0.28 eV above the valence-band top and 2.71 eV below the conduction-band bottom. (+1/0) lies 0.43 eV above the valence-band top and 2.56 eV below the conduction-band bottom. (0/−2) lies 2.50 eV above the valence-band top and 0.49 eV below the conduction-band bottom. It takes more than one electron at once (negative U), and there the charge −1 lies 0.45 eV higher.", "Counting from the valence-band top, the study from r²SCAN's energies, in the same gap, has (+2/+1) at 0.24 eV; (+1/0) at 0.47 eV; (0/−2) at 2.49 eV.", "At a charge of −2, it has 6 Zn at 2.48 to 2.78 Å and 2 Se at 3.00 Å. At a charge of 0, it has 1 Se at 2.37 Å and 3 Zn at 2.39 to 2.54 Å, and one Se atom has moved 1.3 Å away from it. At a charge of +1, with one unpaired electron and 70% of the atoms' spin on two Se, it has 1 Se at 2.31 Å and 3 Zn at 2.43 to 2.61 Å, and one Se atom has moved 1.3 Å away from it. At a charge of +2, it has 1 Be at 2.13 Å and 2 Se at 2.40 Å, and one Be atom has moved 1.1 Å away from it.", "That near the valence-band top, and at so high a charge, (+2/+1) may not lie in the gap at all, given the error of the correction for the cell's size.", "The charge +1 is stable by only 0.07 eV, which is within this method's error, so it may not be stable at all. HSE06 often makes so wide a gap too narrow, by a few tenths of an eV or, in the widest, by over 2 eV, so levels may lie further from one edge or both than is given, and one just inside the true gap may be missed."], "on_the_method": {"known_error": "This sort of defect wasn't checked systematically, but donors' levels deeper than 0.1 eV were 0.3 eV from measured ones on average, and anion vacancies' 0.5 eV."}}, "run_times": {"this_property": ["Our DFT code, r²SCAN single point (8 atoms, 54 k-points): 6 s on 4 vCPUs (AMD EPYC).", "Our DFT code, HSE06 single point (8 atoms, 54 k-points): 13 s on 16 vCPUs (AMD EPYC).", "Our DFT code, r²SCAN single point with band energies (8 atoms, 108 k-points, bands at 4 k-points): 8 s on 4 vCPUs (AMD EPYC).", "Our DFT code, r²SCAN DFPT Γ-point phonons, permittivity and Born charges with their ground state (8 atoms, 5×5×5 k-mesh, further k-points of its own for the field's response): 22 s on 16 vCPUs (AMD EPYC).", "pydefect, finite-size charge corrections, 31 runs: 2 to 4 s each on 4 vCPUs (AMD EPYC), summing to 96 s.", "Its runs, timed or not, include those on the perfect crystal, and the semilocal search for the defect's structures."]}}